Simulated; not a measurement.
{"title": "The residual resistivity of FeSi2 (α phase, with no vacancies) with Si on sites of Fe, 6.2 for each 100 of all its sites, which is 19% of its Fe sites", "composition, at.%": {"Fe": 27.1, "Si": 72.9}, "the perfect crystal": "FeSi2 (α phase, with no vacancies), P4/mmm (123)", "series": ["The residual resistivity of FeSi2 (α phase, with no vacancies) with Si on sites of Fe", "The residual resistivity of FeSi2 (α phase, with no vacancies) with defects, about 6 for each 100 of all the crystal's sites", "The residual resistivity of silicides with Si on sites of the other element, about 6 for each 100 of all the crystal's sites"], "method": "The Kubo–Greenwood formula, summed by our own script on the levels and velocities of plane-wave PAW DFT in VASP 6.6.1, in PBEsol, r²SCAN and LDA, all on structures that PBEsol relaxed at 400 eV on 2×2×2 k-points. Each method has one self-consistent run on each cell, on 8 other inequivalent k-points, at 400 eV, with a Gaussian smearing of 0.1 eV and the PBE PAW datasets Si and Fe. The moments are collinear and began parallel, but were free to turn over, and no other magnetic order was tried. Each spin's resistivity is fitted alone, and the two are combined in parallel, as if no spin flipped. PBEsol comes first, since r²SCAN tends to overestimate metals' moments. Since weak moments are easily lost, each run's charge first settled without spin, and moments of 1.2 μB on each Fe then had 20 steps of plain mixing, before Pulay's. The atoms' relaxation lacked that care, and may have had smaller moments or none. The perfect crystal was run without spin, though r²SCAN gives it moments in some of our other runs. A periodic cell conducts perfectly by itself, so each one's conductivity, as a mean over directions, was summed with an added scattering rate η of 0.1 to 0.5 eV (a Lorentzian's half width), and fitted to 1/(ρ + aη) + cη. The result is the cells' mean ρ, and the extrapolation is our own. The atoms are at rest, so it leaves out phonons, as well as grain boundaries, surfaces, spin–orbit coupling and localisation beyond the cell.", "structures found by": "Three supercells of different shapes each had 64 Fe and 128 Si sites. In each, 12 random Fe atoms were replaced by Si. Each cell was shaken and relaxed on the learned potential PET-MAD, and PBEsol then relaxed its atoms and its cell. The disorder is frozen in, and wasn't annealed. We didn't calculate whether the crystal would hold so much, or would hold it in this form, so a real film may instead have other defects, clusters or a second phase.", "our tests": "We compared about 680 of our results with about 3 defects for each 100 sites, in PBEsol, with the dilute limit by another method and program, which they needn't match exactly. In hosts with ample carriers, about 530 defects with no spin gave a median of 0.99 times that limit, with four fifths between 0.78 and 1.22 times, and all between 0.3 and 2.5. Another 70 weak scatterers, whose limit is under 5 µΩ·cm, gave 0.8 to 2.3 times, and 34 that were run with spin 0.2 to 1.9. In semimetals and other hosts with few carriers, 46 gave 0.1 to 3.3 times. That leaves out the cases that we call unresolved and ten whose guests lay in another place, and no larger amount was compared. The functionals share these errors, so their spread is no bound on them.", "lab check": "This method narrowly passed its lab check on crystals. r²SCAN (or PBEsol, for three with moments) was off by a factor of 1.32 on average, where our limit for passing is 1.35, against the measured residual resistivities of 21 crystals with 2 to 26% of vacancies or solutes. It gave 0.6 to 1.3 times the measured value, but 3.5 times for one nitride whose perfect crystal is unstable. It put in the right order all ten pairs that differ only in amount, and whose measured values differ by over 20%. None had interstitials or exchanged atoms, and none was of NiAl, TiN, Ru, Mo, Rh or Ir.", "doubts": ["Its moments began parallel, and its electrons' spins never flip. Unaligned moments or spin–orbit coupling could raise the value. r²SCAN tends to overestimate metals' moments.", "Some of these results are doubtful; see the notes after them."], "results": {"PBEsol": {"the residual resistivity, in µΩ·cm": 276, "the same from each cell alone, µΩ·cm": [281, 261, 286], "the same from η of 0.2 to 0.6 eV, µΩ·cm": 286, "the same for each spin alone, along the starting moments and against them, as a mean over the cells with spin, µΩ·cm": [510, 610], "the same for the perfect crystal, which should give zero, µΩ·cm": 32.7, "states at the Fermi level, per eV and atom": 0.38, "the perfect crystal's states there": 0.36, "mean and largest size of an atom's moment, μB": [0.03, 0.68], "each cell's net moment and the sum of its atoms' moments' sizes, μB": [[10.6, 11.1], [6.2, 6.2]]}, "r²SCAN": {"the residual resistivity, in µΩ·cm": 339, "the same from each cell alone, µΩ·cm": [363, 311, 342], "the same from η of 0.2 to 0.6 eV, µΩ·cm": 354, "the same for each spin alone, along the starting moments and against them, as a mean over the cells with spin, µΩ·cm": [510, 1000], "the same for the perfect crystal, which should give zero, µΩ·cm": 21.5, "states at the Fermi level, per eV and atom": 0.25, "the perfect crystal's states there": 0.35, "mean and largest size of an atom's moment, μB": [0.14, 1.03], "each cell's net moment and the sum of its atoms' moments' sizes, μB": [[15.9, 23.4], [25.4, 30.5], [18.9, 25.5]]}, "LDA": {"the residual resistivity, in µΩ·cm": 270, "the same from each cell alone, µΩ·cm": [280, 247, 283], "the same from η of 0.2 to 0.6 eV, µΩ·cm": 280, "the same for each spin alone, along the starting moments and against them, as a mean over the cells with spin, µΩ·cm": [520, 560], "the same for the perfect crystal, which should give zero, µΩ·cm": 38.4, "states at the Fermi level, per eV and atom": 0.41, "the perfect crystal's states there": 0.36, "mean and largest size of an atom's moment, μB": [0.02, 0.58], "each cell's net moment and the sum of its atoms' moments' sizes, μB": [[0.1, 0.1], [5.0, 5.5], [4.3, 4.3]]}}, "the methods' range, as % of their mean": 23, "the resistivity over the number of defects for each 100 of all the sites, µΩ·cm": {"PBEsol": 44, "r²SCAN": 54, "LDA": 43}, "each element's rough share of the states at the Fermi level within the atoms' spheres, in PBEsol, %": {"Fe": 85, "Si": 15}, "the relaxed cells, in PBEsol": {"density, g/cm³": 4.56, "the perfect crystal's density, g/cm³": 5.08, "swelling over the perfect crystal with as many sites, % by volume (unsure by 0.5 points or more)": 6.1, "the largest principal strain of any cell against the perfect crystal, at equal volumes, % (unsure by up to 2 points)": 3.4, "rms move of the atoms from their sites, Å": 0.25, "shortest and typical distance from an atom of the first element to the nearest of the second, Å": {"Fe–Fe": [2.57, 2.69], "Fe–Si": [2.21, 2.28], "Si–Si": [2.27, 2.36]}}, "the first cell": {"vectors, Å": [[-2.693, 8.47, -10.19], [2.699, -8.477, -10.197], [-13.54, -2.845, 0.004]], "atoms, Å": [["Si", -12.05, 1.37, -11.5], ["Si", -12.12, 1.66, -13.84], ["Si", -12.28, 1.23, -6.47], ["Si", -12.09, 1.33, -8.86], ["Si", -13.73, -0.34, -5.09], ["Si", -9.36, -7.16, -11.62], ["Si", -9.59, -7.21, -13.99], ["Si", -9.27, -4.39, -16.7], ["Si", -12.46, 4.06, -8.82], ["Si", -13.68, 5.76, -10.15], ["Si", -9.77, -1.36, -16.69], ["Si", -9.19, -1.32, -19.01], ["Si", -9.45, -6.82, -6.44], ["Si", -9.37, -7.15, -8.78], ["Si", -9.58, -4.04, -11.74], ["Si", -9.23, -4.38, -14.01], ["Si", -9.46, -4.17, -6.39], ["Si", -9.54, -4.01, -8.7], ["Si", -12.46, 4.11, -11.53], ["Si", -9.47, -4.17, -3.68], ["Si", -11.01, -3.07, -15.31], ["Si", -9.45, -1.38, -11.6], ["Si", -9.8, -1.36, -13.94], ["Si", -9.4, -1.47, -6.46], ["Si", -9.44, -1.41, -8.82], ["Si", -9.19, -1.33, -1.34], ["Si", -9.4, -1.44, -3.68], ["Si", -9.53, 1.37, -11.55], ["Si", -9.35, 1.45, -13.94], ["Si", -9.39, 1.2, -6.48], ["Si", -9.53, 1.35, -8.86], ["Si", -6.92, -7.16, -11.6], ["Si", -9.39, 1.22, -3.76], ["Si", -9.58, 3.73, -6.6], ["Si", -9.18, 4.08, -8.83], ["Si", -10.65, 5.49, -10.16], ["Si", -6.66, -0.89, -16.78], ["Si", -6.75, -1.07, -19.07], ["Si", -6.66, -7.01, -6.39], ["Si", -6.9, -7.15, -8.75], ["Si", -6.81, -4.06, -11.7], ["Si", -6.87, -4.81, -13.84], ["Si", -8.2, -5.41, -10.19], ["Si", -6.79, -4.18, -6.4], ["Si", -6.88, -4.04, -8.69], ["Si", -9.23, 4.09, -11.57], ["Si", -6.78, -4.19, -3.68], ["Si", -8.03, -2.67, -15.33], ["Si", -6.78, -1.4, -11.54], ["Si", -6.65, -1.01, -13.83], ["Si", -6.75, -1.45, -6.48], ["Si", -6.77, -1.42, -8.84], ["Si", -6.71, -1.09, -1.38], ["Si", -6.74, -1.4, -3.69], ["Si", -6.76, 1.36, -11.53], ["Si", -6.81, 1.54, -13.93], ["Si", -6.8, 1.37, -6.44], ["Si", -6.76, 1.36, -8.84], ["Si", -4.03, -6.85, -11.56], ["Si", -6.8, 1.38, -3.75], ["Si", -6.48, 4.22, -6.44], ["Si", -6.8, 4.33, -8.81], ["Si", -4.23, -4.4, -11.54], ["Si", -3.8, -4.27, -13.93], ["Si", -4.39, -1.7, -16.68], ["Si", -4.08, -1.35, -19.01], ["Si", -6.8, 1.59, -16.67], ["Si", -4.05, -6.82, -8.88], ["Si", -4.14, -4.14, -6.5], ["Si", -4.24, -4.38, -8.88], ["Si", -6.83, 4.32, -11.47], ["Si", -6.82, 4.32, -13.86], ["Si", -5.76, -3.21, -15.31], ["Si", -4.09, -1.8, -11.57], ["Si", -4.35, -1.75, -13.93], ["Si", -4.11, -1.46, -6.48], ["Si", -4.06, -1.78, -8.84], ["Si", -4.06, -1.34, -1.34], ["Si", -4.1, -1.42, -3.69], ["Si", -4.39, 1.59, -11.59], ["Si", -4.1, 1.7, -13.9], ["Si", -4.07, 1.3, -6.47], ["Si", -4.35, 1.53, -8.78], ["Si", -1.27, -7.05, -11.55], ["Si", -4.06, 1.29, -3.71], ["Si", -4.13, 4.24, -11.53], ["Si", -4.21, 4.34, -13.87], ["Si", -4.04, 4.1, -6.4], ["Si", -4.06, 4.23, -8.78], ["Si", -0.99, -4.4, -11.66], ["Si", -1.34, -4.36, -13.99], ["Si", -1.11, -1.48, -16.67], ["Si", -1.34, -1.48, -19.02], ["Si", -4.1, 1.71, -16.69], ["Si", -1.34, -7.01, -8.84], ["Si", -1.49, -4.1, -6.5], ["Si", -1.01, -4.35, -8.78], ["Si", -1.33, -1.1, -11.59], ["Si", -1.13, -1.47, -13.94], ["Si", -2.45, -3.03, -10.24], ["Si", -1.25, -1.49, -6.41], ["Si", -1.33, -1.12, -8.81], ["Si", -1.37, -1.47, -1.36], ["Si", -1.27, -1.52, -3.76], ["Si", -2.99, -0.2, -15.3], ["Si", -1.2, 1.44, -11.6], ["Si", -1.69, 1.37, -13.92], ["Si", -2.98, 0.13, -10.24], ["Si", -1.56, 1.12, -6.61], ["Si", -1.2, 1.4, -8.86], ["Si", 1.43, -7.15, -11.44], ["Si", -1.55, 1.13, -3.55], ["Si", -1.4, 4.05, -11.56], ["Si", -14.51, 1.17, -13.86], ["Si", -14.82, 1.3, -6.52], ["Si", -1.42, 4.03, -8.87], ["Si", -12.14, -6.93, -11.47], ["Si", -12.11, -7.15, -13.85], ["Si", -12.29, -4.62, -16.77], ["Si", -14.9, 3.88, -8.87], ["Si", -1.69, 1.38, -16.68], ["Si", 1.39, -7.15, -8.83], ["Si", -11.84, -7.25, -6.52], ["Si", -12.13, -6.94, -8.87], ["Si", -12.13, -4.29, -11.49], ["Si", -12.27, -4.58, -13.8], ["Si", -12.19, -4.06, -6.5], ["Si", -12.14, -4.27, -8.87], ["Si", 0.32, -3.0, -5.07], ["Si", -14.93, 3.9, -11.58], ["Si", -12.21, -4.08, -3.68], ["Si", -13.38, -2.68, -15.3], ["Si", -12.11, -1.42, -11.55], ["Si", -12.15, -0.89, -13.78], ["Si", -12.01, -1.46, -6.52], ["Si", -12.09, -1.45, -8.83], ["Si", -9.74, -9.8, -11.56], ["Si", -12.02, -1.46, -3.63], ["Si", -12.11, -0.94, -16.79], ["Si", -9.8, -9.79, -8.83], ["Fe", -13.73, -0.49, -15.31], ["Fe", -13.48, -0.11, -10.17], ["Fe", -13.57, 2.46, -10.21], ["Fe", -10.77, -8.2, -10.21], ["Fe", -10.77, -5.4, -15.31], ["Fe", -10.49, -5.56, -10.19], ["Fe", -10.95, -5.45, -5.08], ["Fe", -10.77, -2.86, -10.22], ["Fe", -10.81, -2.79, -5.04], ["Fe", -10.87, 0.33, -15.27], ["Fe", -10.78, -0.14, -10.19], ["Fe", -10.77, -0.13, -5.07], ["Fe", -10.85, 3.21, -10.18], ["Fe", -8.09, -8.9, -10.18], ["Fe", -8.15, -6.04, -15.35], ["Fe", -8.13, -5.53, -5.05], ["Fe", -8.19, -2.8, -10.31], ["Fe", -8.13, -2.84, -5.04], ["Fe", -8.25, -0.42, -15.29], ["Fe", -8.08, -0.05, -10.17], ["Fe", -8.07, -0.14, -5.1], ["Fe", -8.14, 2.56, -10.21], ["Fe", -5.26, -5.41, -15.32], ["Fe", -8.3, 5.94, -10.19], ["Fe", -5.39, -8.12, -10.22], ["Fe", -5.95, -5.57, -10.16], ["Fe", -5.42, -5.49, -5.09], ["Fe", -5.6, -2.97, -10.19], ["Fe", -5.47, -2.78, -5.04], ["Fe", -5.27, 0.29, -15.27], ["Fe", -5.2, -0.32, -10.21], ["Fe", -5.38, -0.08, -5.12], ["Fe", -5.45, 2.97, -15.32], ["Fe", -5.48, 3.06, -10.13], ["Fe", -5.33, 2.59, -5.06], ["Fe", -5.47, 5.71, -10.15], ["Fe", -2.68, -8.27, -10.2], ["Fe", -2.53, -5.39, -10.23], ["Fe", -2.61, -2.45, -15.31], ["Fe", -2.83, -2.8, -5.09], ["Fe", -2.68, -0.13, -5.1], ["Fe", -2.73, 3.24, -15.27], ["Fe", -2.73, 2.5, -10.21], ["Fe", -2.56, 2.63, -5.11], ["Fe", -2.75, 5.49, -10.22], ["Fe", 0.04, -8.53, -10.13], ["Fe", 0.13, -5.83, -10.17], ["Fe", 0.09, -3.17, -15.28], ["Fe", -0.24, -2.56, -10.21], ["Fe", -13.34, -2.77, -10.22], ["Fe", -13.5, -2.57, -5.08], ["Fe", -16.05, 5.33, -10.2]]}, "notes_on_the_results": {"doubts": ["Above about 300 µΩ·cm, localisation and the functionals' too small gaps matter, so the true value may be far higher.", "The perfect crystal should give zero, but gives 33 µΩ·cm in PBEsol and 38 µΩ·cm in LDA, as the fit can take low transitions between a crystal's own bands for scattering. This value may be too high by about as much.", "The perfect crystal has few or slow carriers, which so few k-points sample poorly, so with few or weak defects the value may be off severalfold.", "A cell changed its shape by 3%, which a film's surroundings might not allow."]}, "run_times": ["relaxations with the learned potential PET-MAD, and not DFT, 4 runs (192 atoms): 41 to 768 s each on 4 vCPUs (AMD EPYC, Intel Xeon).", "PBEsol test for moments, in VASP, 4 runs (192 atoms): 1,103 to 2,212 s each on 32 vCPUs (AMD EPYC, Intel Xeon).", "PBEsol relaxation, in VASP, 8 runs (192 atoms): 827 to 7,083 s each on 32 vCPUs (AMD EPYC, Intel Xeon).", "r²SCAN single point with optical matrix elements, in VASP, 6 runs (192 atoms): 1,691 to 15,983 s each on 32 vCPUs (AMD EPYC, Intel Xeon).", "PBEsol single point with optical matrix elements, in VASP, 6 runs (192 atoms): 963 to 6,191 s each on 32 vCPUs (AMD EPYC, Intel Xeon).", "LDA single point with optical matrix elements, in VASP, 6 runs (192 atoms): 858 to 7,590 s each on 32 vCPUs (AMD EPYC, Intel Xeon)."]}